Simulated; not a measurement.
{"formula": "HfCr3Ge2", "space_group": "P6_3/mmc", "property": "relaxed structure and formation energy", "method": {"name": "r²SCAN", "program": "dft", "known_error": "On magnetic metals in our tests, it missed measured formation enthalpies by 0.08 eV per atom and volumes by 2% on average. Its competing phases and elements may have used any of our builds. Put on one zero, their energies agreed within 0.13 meV per atom in nine of ten, but about one magnetic run in fifty ended in another state."}, "notes": ["A learned potential took the relaxation's first steps, and DFT finished it. No distortion of lower symmetry was looked for, except any that an order of spins or orbitals brings, so the crystal may be unstable against one.", "The values with spin–orbit coupling rest on a further run, with no atom moved and the spins started along c. All the others leave it out.", "The hull is built from a list of measured and predicted phases of these elements, in the same method. Most of those were relaxed by a learned potential and then loosely by DFT, which in a few left the potential's cell as it was.", "In our tests the cohesive energies of 22 transition metals missed by 0.4 eV per atom on average, and a compound carries its elements' errors in proportion.", "The states at the Fermi level are averaged over about 0.1 eV.", "A label such as Cr1 counts that element's sites, in the structure's order.", "The formation energy is relative to hcp Hf, antiferromagnetic bcc Cr and diamond Ge.", "Our list of phases has no other structure of this formula, so none was compared.", "r²SCAN puts the magnetic metals Cr, Fe and Co too low in energy beside many of their compounds, so one that has been made can seem unstable, most of all where that element is among its competing phases. In our tests, the formation energies of CoSb, Co₂P, Zr₂Co, HfCo₂, FeGe, FeSi and Cr₃Si lay about 0.1 to 0.2 eV per atom above measured ones, but those of Pt's alloys with Cr or Fe (CrPt₃, FePt, FePt₃ and Fe₃Pt) lay about as far below.", "r²SCAN can give a metal moments that are too large, or that the real one lacks, and can choose the wrong order.", "r²SCAN's large moments on Cr made several metals' volumes over 5% too large in our tests."], "values": {"formation_energy_eV_per_atom": -0.165, "energy_above_hull_meV_per_atom": 102, "cohesive_energy_eV_per_atom": 4.26, "band_gap_eV": 0.0, "states_at_fermi_level_per_eV_per_atom": 0.41, "unenhanced_sommerfeld_coefficient_mJ_per_K2_per_mol_of_atoms": 0.96, "density_g_per_cm3": 8.62, "volume_Å3_per_atom": 15.4, "magnetic_order": "ferrimagnetic", "kind_of_order_is_decided_in_this_method": true, "net_moment_μB_per_formula_unit": 2.0, "formation_energy_with_spin_orbit_eV_per_atom": -0.164, "band_gap_with_spin_orbit_eV": 0.0, "states_at_fermi_level_with_spin_orbit_per_eV_per_atom": 0.41, "dimensions_of_bonding": 3, "is_polar": false, "nearest_neighbours_Å": {"Cr–Ge": 2.49, "Cr–Cr": 2.54, "Hf–Ge": 2.81}, "neighbours": {"Hf": "6 Ge at 2.81 Å and 8 Cr (2 at 3.17 and 6 at 3.27 Å)", "Cr1": "6 Cr at 2.54 Å, 6 Ge at 2.90 Å and 2 Hf at 3.17 Å", "Cr2": "4 Ge (3 at 2.49 and 1 at 2.58 Å), 6 Cr (3 at 2.54 and 3 at 2.99 Å) and 3 Hf at 3.27 Å", "Ge": "7 Cr (3 at 2.49, 1 at 2.58 and 3 at 2.90 Å) and 3 Hf at 2.81 Å"}, "shortest_distances_of_other_pairs_Å": {"Ge–Ge": 3.01}, "lowest_mixture_of_other_formulas": [{"formula": "HfCrGe2", "space_group": "Pbam", "share_of_atoms": 0.667, "formation_energy_eV_per_atom": -0.4, "structure_is_from": "the Materials Project"}, {"formula": "Cr", "share_of_atoms": 0.333}], "energy_above_that_mixture_meV_per_atom": 102}, "structure": {"cell": {"a": 4.103, "c": 12.675}, "sites": [["Hf", "2b", 0, 0, 0.25], ["Cr", "2a", 0, 0, 0], ["Cr", "4f", "1/3", "2/3", 0.0718], ["Ge", "4f", "1/3", "2/3", 0.6314]], "relaxed_in": "r²SCAN", "before_relaxation": {"source": "a guess, made by putting other elements into a known structure and scaling its cell", "space_group": "P6_3/mmc", "cell": {"a": 4.061, "c": 12.665}, "sites": [["Hf", "2b", 0, 0, 0.25], ["Cr", "2a", 0, 0, 0], ["Cr", "4f", "1/3", "2/3", 0.0725], ["Ge", "4f", "1/3", "2/3", 0.621]]}}, "run_times": {"relaxation_and_ground_state": ["The learned potential PET-OMat, first guess at the structure, which DFT may not use (12 atoms): 7 s on 4 vCPUs (AMD EPYC).", "r²SCAN single point (12 atoms, 72 k-points, spin-polarised): 7.0 min on 4 vCPUs (Intel Xeon).", "r²SCAN relaxation, 5 runs (spin-polarised): from 19 s (12 atoms, 243 k-points, 8 steps) to 1.8 min (24 atoms, 112 k-points, 11 steps) on 16 vCPUs, summing to 4.1 min.", "r²SCAN single point, 15 runs (12 atoms, 300 k-points, light settings): from 11 s to 57 s (both of those: spin-polarised) on 4 vCPUs, summing to 8.0 min.", "r²SCAN single point, 7 runs (spin-polarised): from 16 s (12 atoms, 576 k-points) to 43 s (24 atoms, 150 k-points, light settings) on 16 vCPUs, summing to 3.0 min.", "r²SCAN single point with band energies, 2 runs (12 atoms, 576 k-points, spin-polarised): 25 s (bands at 3 k-points) and 32 s (bands at 128 k-points) on 16 vCPUs (Intel Xeon).", "r²SCAN single point with density of states (12 atoms, 147 k-points, 1,176-point k-mesh for the density of states, spin-polarised): 13 s on 16 vCPUs (Intel Xeon).", "r²SCAN+SOC single point with density of states (12 atoms, 147 k-points, 1,176-point k-mesh for the density of states): 42 s on 16 vCPUs (Intel Xeon).", "Together these used 3.4 vCPU-hours."]}}